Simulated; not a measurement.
{"formula": "Tl5Nb2S4Br9", "space_group": "Immm", "property": "dielectric response", "method": {"name": "r²SCAN perturbation theory for the field, and r²SCAN+rVV10 finite displacements for the vibrations, at 0 K", "program": "dft", "known_error": "In our tests against measurements, in r²SCAN, electronic permittivities over 5, in transition metals' compounds, were typically 16% too high (12 crystals)."}, "notes": ["The indices and the reflectance, at normal incidence, hold well below the gap and above the vibrations, and the polarisability is by Clausius and Mossotti's relation. A single permittivity is a mean over directions, and the single index and the reflectance follow from the mean electronic permittivity. The principal indices are listed lowest first, and the birefringence is their spread.", "Tensors have x along a and y in the plane of a and b, and a Born tensor is that of the atom at its site's listed position, with a row for each direction of the field. An element's sites are numbered in the structure's order.", "The listed frequencies are harmonic, at Γ and transverse, with each degenerate set given once, and a negative one is imaginary. Stability away from Γ wasn't calculated.", "The values leave out spin–orbit coupling.", "The remaining notes are on the crystal's structure and ground state.", "The gap in r²SCAN+rVV10 is typically 20 to 30% too narrow, by our tests."], "caution": "Some of these results are doubtful; see the notes after them.", "structure": {"cell": {"a": 7.139, "b": 10.101, "c": 15.888}, "sites": [["Tl", "2a", 0, 0, 0], ["Tl", "8l", 0, 0.282, 0.3364], ["Nb", "4j", 0.5, 0, 0.4098], ["S", "8n", 0.2496, 0.4003, 0], ["Br", "2b", 0, 0.5, 0.5], ["Br", "8l", 0, 0.2342, 0.1353], ["Br", "8m", 0.2494, 0, 0.2839]], "relaxed_in": "r²SCAN+rVV10", "starting_structure": "a calculated one from the Materials Project"}, "values": {"static_permittivity": null, "electronic_permittivity": 5.19, "ionic_permittivity": null, "refractive_index": 2.28, "principal_refractive_indices": [2.199, 2.274, 2.357], "birefringence": 0.158, "reflectance_below_the_gap": 0.152, "electronic_polarisability_Å3_per_formula_unit": 79.7, "static_permittivity_tensor": null, "electronic_permittivity_tensor": [[4.83, 0, 0], [0, 5.17, 0], [0, 0, 5.56]], "born_charges_e": [{"site": "Tl1", "mean": 2.05, "tensor": [[1.51, 0, 0], [0, 2.94, 0], [0, 0, 1.69]]}, {"site": "Tl2", "mean": 2.03, "tensor": [[1.9, 0, 0], [0, 2.0, -0.11], [0, -0.2, 2.19]]}, {"site": "Nb", "mean": 2.16, "tensor": [[1.76, 0, 0], [0, 2.32, 0], [0, 0, 2.41]]}, {"site": "S", "mean": -0.29, "tensor": [[-0.51, 0.83, 0], [0.3, -0.14, 0], [0, 0, -0.23]]}, {"site": "Br1", "mean": -1.85, "tensor": [[-1.64, 0, 0], [0, -1.77, 0], [0, 0, -2.13]]}, {"site": "Br2", "mean": -1.43, "tensor": [[-0.92, 0, 0], [0, -1.92, -0.05], [0, 0.04, -1.44]]}, {"site": "Br3", "mean": -1.44, "tensor": [[-1.32, 0, -0.23], [0, -1.39, 0], [-0.47, 0, -1.62]]}], "infrared_active_frequencies_cm-1": [-19, 4, 27, 33, 35, 40, 49, 53, 56, 61, 64, 68, 75, 104, 110, 127, 128, 146, 153, 161, 170, 193, 301, 339, 349, 577], "permittivity_that_each_adds": null, "other_optical_frequencies_cm-1": [26, 26, 30, 30, 36, 38, 39, 42, 52, 68, 69, 79, 96, 106, 106, 109, 111, 130, 133, 135, 142, 144, 164, 167, 227, 256, 288, 302, 310, 327, 588], "highest_polar_longitudinal_frequency_cm-1": 579}, "ground_state": {"method": "r²SCAN+rVV10", "program": "dft", "energy_above_hull_meV_per_atom": 4, "magnetic_order": "none"}, "notes_on_the_results": {"notes": ["The static permittivity is too unsure to count as a result. A polar vibration, at 19i cm⁻¹, is too near zero to tell whether the crystal would distort, since for such a vibration a real frequency under 20 cm⁻¹ can't be told from an imaginary one. From the electrons and the real vibrations alone, the static permittivity would be 18.5 along a, 16.1 along b and 12.4 along c, with a mean of 15.7. That leaves out a polar vibration that came out imaginary or at zero, so a real crystal's value may be far higher for a field along that vibration's dipole.", "The lowest optical vibration's kinetic energy is 62% Tl and 38% Br, and the highest one's 99% S.", "By site, the lowest vibration's kinetic energy is 61% Tl1 and 37% Br1.", "The structure's symmetry forbids piezoelectricity."]}, "run_times": {"this_property": ["r²SCAN+rVV10 finite-difference Γ-point phonons with their ground state (20 atoms, 32 k-points): 3.1 min on 16 vCPUs (Intel Xeon).", "r²SCAN DFPT permittivity and Born charges with their ground state (20 atoms, 32 k-points, further k-points of its own for the field's response): 24 s on 16 vCPUs (AMD EPYC).", "Together these used 56 vCPU-minutes."]}}